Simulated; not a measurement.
{"formula": "KLi2As", "space_group": "Pmmn", "property": "Seebeck coefficient against doping and temperature", "of": {"carriers": "electrons"}, "method": {"name": "Boltzmann equation at a constant relaxation time, on HSE06's bands with spin–orbit coupling, as our own script fitted them to its levels and r²SCAN's", "program": "The DFT code and BoltzTraP2 26.3.1", "known_error": "In our only tests with gaps over 1 eV in r²SCAN, on three oxides and TiCoSb, whose gaps reach 2.2 eV, it fell short of all 14 measured coefficients, typically by a third."}, "notes": ["BoltzTraP2 interpolated the bands from 240 k-points that symmetry leaves distinct, and misses further points near the edges by about 1 meV.", "Each mass is that of one parabolic band with as many electrons and the same conductivity or Seebeck coefficient.", "The values without an axis are for grains of all orientations side by side.", "While one sign of carrier conducts, the coefficient depends on how the relaxation time changes with energy, and not on its length. The second set of values has scattering in proportion to the density of states, which in doped crystals missed measurements by more, nearly always falling short, and sometimes had the wrong sign.", "The highest power factor is sought among the dopings of 10¹⁷ to 10²¹ per cm³ that give the coefficient the carriers' own sign, and leave the Fermi level within 0.5 eV of the gap.", "Doping only moves the Fermi level in the static crystal's bands, which is crude at 10²¹ per cm³. Phonon drag and polarons are left out, and whether the crystal can be so doped or so heated isn't calculated.", "The remaining notes are on the crystal's structure and ground state.", "The gap in r²SCAN is typically 20 to 30% too narrow, by our tests."], "caution": "Some of these results are doubtful; see the notes after them.", "values": {"net_doping_per_cm3": [1e+18, 1e+19, 1e+20, 1e+21], "seebeck_coefficient_microvolt_per_K": {"300 K": [-321, -143, -41, null], "600 K": [-415, -224, -80, null], "900 K": [-472, -278, -115, null]}, "seebeck_coefficient_with_scattering_by_density_of_states_microvolt_per_K": {"300 K": [-269, -101, -18, null], "600 K": [-358, -172, -40, null], "900 K": [-412, -219, -63, null]}, "seebeck_coefficient_by_axis_microvolt_per_K": {"a": {"300 K": [-317, -138, -36, null], "600 K": [-407, -216, -72, null], "900 K": [-462, -268, -105, null]}, "b": {"300 K": [-321, -143, -40, null], "600 K": [-414, -223, -77, null], "900 K": [-469, -275, -110, null]}, "c": {"300 K": [-325, -147, -44, null], "600 K": [-421, -231, -87, null], "900 K": [-481, -288, -125, null]}}, "conductivity_over_relaxation_time_1e18_per_ohm_m_s": {"300 K": [0.11, 1.0, 8.5, null], "600 K": [0.098, 0.96, 8.3, null], "900 K": [0.092, 0.91, 8.1, null]}, "conductivity_over_relaxation_time_by_axis_1e18_per_ohm_m_s": {"a": {"300 K": [0.08, 0.75, 5.6, null], "600 K": [0.071, 0.69, 5.4, null], "900 K": [0.064, 0.62, 5.1, null]}, "b": {"300 K": [0.13, 1.3, 10, null], "600 K": [0.12, 1.2, 10, null], "900 K": [0.11, 1.1, 9.7, null]}, "c": {"300 K": [0.1, 1.0, 9.6, null], "600 K": [0.1, 1.0, 9.5, null], "900 K": [0.099, 0.98, 9.3, null]}}, "undoped_seebeck_coefficient_microvolt_per_K": {"900 K": -292}, "undoped_seebeck_coefficient_with_scattering_by_density_of_states_microvolt_per_K": {"900 K": -725}, "undoped_seebeck_coefficient_by_axis_microvolt_per_K": {"a": {"900 K": 272}, "b": {"900 K": -530}, "c": {"900 K": -860}}, "undoped_conductivity_over_relaxation_time_1e18_per_ohm_m_s": {"900 K": 0.0013}, "undoped_conductivity_over_relaxation_time_by_axis_1e18_per_ohm_m_s": {"a": {"900 K": 0.0015}, "b": {"900 K": 0.0013}, "c": {"900 K": 0.00097}}, "undoped_carriers_of_each_sign_per_cm3": {"900 K": 9700000000000000.0}, "fermi_level_above_the_conduction_band_bottom_eV": {"300 K": [-0.03, 0.05, 0.26, null], "600 K": [-0.12, 0.02, 0.25, null], "900 K": [-0.23, -0.04, 0.23, null]}, "conductivity_mass_in_electron_masses": {"300 K": [0.27, 0.28, 0.33, null], "600 K": [0.29, 0.29, 0.34, null], "900 K": [0.31, 0.31, 0.35, null]}, "seebeck_mass_in_electron_masses": {"300 K": [0.26, 0.27, 0.29, null], "600 K": [0.27, 0.27, 0.3, null], "900 K": [0.28, 0.28, 0.31, null]}, "highest_power_factor_over_relaxation_time_1e10_W_per_m_K2_s": {"300 K": 2.1, "600 K": 5.9, "900 K": 11}, "doping_at_that_power_factor_per_cm3": {"300 K": 1e+19, "600 K": 4e+19, "900 K": 7e+19}, "seebeck_coefficient_at_that_power_factor_microvolt_per_K": {"300 K": -128, "600 K": -132, "900 K": -132}, "gap_of_these_bands_eV": 1.36}, "structure": {"origin_choice": 2, "cell": {"a": 4.444, "b": 6.676, "c": 6.271}, "sites": [["K", "2a", 0.25, 0.25, 0.0989], ["Li", "4e", 0.25, 0.0546, 0.596], ["As", "2b", 0.25, 0.75, 0.3385]], "relaxed_in": "r²SCAN", "starting_structure": "a calculated one from the Materials Project"}, "ground_state": {"method": "r²SCAN", "program": "dft", "energy_above_hull_meV_per_atom": 0, "magnetic_order": "none"}, "notes_on_the_results": {"notes": ["The bands are r²SCAN's, corrected by a fit to HSE06's own levels at 47 k-points. Near the edges the fit misses a point that is left out of it by about 2 meV, on average.", "The bands have a gap of 1.36 eV, against a gap of 1.19 eV in r²SCAN with spin–orbit coupling.", "Within 0.3 eV of their bottom, the conduction bands have minima at Γ (one valley).", "The undoped values hang on the gap, and the coefficient above all on the assumption that electrons and holes have the same relaxation time. At 900 K they hold only for a perfect crystal, since a real one's defects can outnumber so few carriers. At 300 and 600 K the gap is too wide for the sums to give them.", "A null Seebeck coefficient at one doping is where the Fermi level would lie over 0.5 eV beyond the gap, which wasn't calculated."]}, "run_times": {"this_property": ["r²SCAN+SOC single point with band energies, 5 runs (8 atoms, 48 k-points): from 6 s (bands at 27 k-points) to 15 s (bands at 93 k-points) on 16 vCPUs (Intel Xeon), summing to 56 s.", "r²SCAN+SOC single point with band energies, 2 runs (8 atoms, 48 k-points): 13 s (bands at 1 k-point) and 14 s (bands at 4 k-points) on 4 vCPUs (Intel Xeon).", "Gaussian-process model of a hybrid's correction to the bands, 3 runs: 1 s each on 4 vCPUs (AMD EPYC), summing to 3 s.", "HSE06+SOC single point with band energies, 2 runs (8 atoms, 54 k-points, light settings): 41 s (bands at 13 k-points) and 1.9 min (bands at 18 k-points) on 16 vCPUs.", "BoltzTraP2, band interpolation and Boltzmann transport (8 atoms, 6 bands, 240 irreducible k-points): 9 s on 4 vCPUs (AMD EPYC).", "BoltzTraP2, band interpolation and search for valleys (8 atoms, 6 bands, 240 irreducible k-points): 7 s on 4 vCPUs (AMD EPYC).", "Together these used 59 vCPU-minutes."]}}